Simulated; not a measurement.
{"formula": "Sr2Ag4GeSb3", "space_group": "P-4m2", "property": "orbital make-up of the electronic states", "method": {"name": "r²SCAN+rVV10, with Löwdin's projections of the states", "program": "our DFT code", "known_error": "In our tests on 61 crystals, our DFT code and VASP agreed within 0.05 eV on a centre and 1 point on a share nine times in ten, but another choice of orbitals often changes a share by 10 to 60% of itself, and typically moves a centre by 0.1 eV, or by 0.3 for an early metal's d and 0.7 for a metal's p."}, "notes": ["Our DFT code projects the states on free atoms' orbitals, made orthogonal by Löwdin's method, and our own script averages over energy, so counts and shares are approximate.", "A shell's centre is the mean energy of the middle 80% of its filled states, over all its element's atoms, and its marks are the means around their 10% and 90% points. Its count includes its share of the bonds, so a formally empty shell has one too.", "Energies are from the Fermi level, and states are counted down to −12 eV, or −17 for Ge 4s, Ge 4p, Sb 5s and Sb 5p. A shell may have gaps between its marks, so its centre is a mean and needn't be a level. Weight in a distant band can pull a mark far out, and the centre too.", "Densities of states are of both spins, and are converged to about 5%, except beside narrow peaks and in dips. Those at the Fermi level are averaged over about 0.1 eV, so beside a steep edge they take in its tail.", "The rest of the states lies in shells that aren't named, such as most elements' outer s, or in no orbital, as between the atoms. Most metals' empty p shells aren't projected on, so their neighbours' counts and shares take in part of that weight.", "The empty d shell of Sr is projected on for the shares, and not for the counts.", "The d shell of Sr is wide enough to take in part of the neighbours' states, so its weight at the Fermi level can be too high.", "These states are calculated without spin–orbit coupling, which would split Sb 5p."], "structure": {"cell": {"a": 4.548, "c": 11.9}, "sites": [["Sr", "2g", 0, 0.5, 0.2465], ["Ag", "1a", 0, 0, 0], ["Ag", "1b", 0.5, 0.5, 0], ["Ag", "2g", 0, 0.5, 0.6341], ["Ge", "1c", 0.5, 0.5, 0.5], ["Sb", "1d", 0, 0, 0.5], ["Sb", "2g", 0, 0.5, 0.86]], "relaxed_in": "r²SCAN+rVV10", "starting_structure": "a calculated one from the Alexandria database"}, "values": {"filled_shells": {"Ag 4d": {"electrons_per_atom": 9.8, "centre_eV": -5.04, "lower_mark_eV": -5.8, "upper_mark_eV": -3.8}, "Ge 4s": {"electrons_per_atom": 1.8, "centre_eV": -7.81, "lower_mark_eV": -10.4, "upper_mark_eV": -2.1}, "Ge 4p": {"electrons_per_atom": 3.0, "centre_eV": -2.81, "lower_mark_eV": -6.8, "upper_mark_eV": -0.5}, "Sb 5s": {"electrons_per_atom": 1.7, "centre_eV": -9.52, "lower_mark_eV": -10.7, "upper_mark_eV": -4.2}, "Sb 5p": {"electrons_per_atom": 4.2, "centre_eV": -2.74, "lower_mark_eV": -5.7, "upper_mark_eV": -0.6}}, "states_at_the_fermi_level_per_eV_per_atom": 0.24, "mean_states_per_eV_per_atom_in_ranges_from_the_fermi_level": {"−1.5 to 0 eV": 0.46, "−0.3 to 0 eV": 0.35, "0 to 0.3 eV": 0.18, "0 to 1.5 eV": 0.15}, "shares_at_the_fermi_level_percent": {"Sb 5p": 51, "Sr 4d": 15, "Ge 4p": 14, "Ag 4d": 12, "Sb 5s": 1, "Ge 4s": 1, "the rest": 6}, "states_at_the_fermi_level_per_eV_per_atom_of_its_element": {"Sr 4d": 0.18, "Ag 4d": 0.073, "Ge 4s": 0.032, "Ge 4p": 0.33, "Sb 5s": 0.012, "Sb 5p": 0.41}}, "ground_state": {"method": "r²SCAN+rVV10", "program": "our DFT code", "energy_above_hull_meV_per_atom": 65, "magnetic_order": "none"}, "notes_on_the_results": {"notes": ["Within 1.5 eV of the Fermi level the density of states, per eV and atom and averaged over about 0.1 eV, is highest (0.67) at the lower end of that range. Within 1.5 eV of the Fermi level it is lowest (0.098) at +1.25 eV."]}, "run_times": {"this_property": ["Our DFT code, r²SCAN+rVV10 single point with density of states, 2 runs (10 atoms, 192 k-points, 1,350-point k-mesh for the density of states): 40 s each on 16 vCPUs (AMD EPYC).", "Of these, the runs added for the analysis of the shells (methods run: r²SCAN+rVV10) used 11 vCPU-minutes.", "Of these, the runs added for the analysis of the Fermi level (methods run: r²SCAN+rVV10) used 11 vCPU-minutes.", "A calculation may also rest on runs that weren't added for it."]}}